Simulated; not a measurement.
{"formula": "CaIrF6", "space_group": "R-3", "property": "band gap and magnetic moments under pressure", "method": {"name": "r²SCAN, from cells of slightly less and more volume with the shape and atoms relaxed, at 0 K", "program": "The DFT code (and the DFT code for the ground state's spin–orbit coupling)", "known_error": "In our tests of r²SCAN on nine mostly stiff crystals without moments, the gap's dE/d ln V was on average 1.0 eV from the measured one and its dE/dP 7 meV per GPa, though a soft crystal's error per GPa can be many times that, and those tests say nothing of a magnet's slopes."}, "notes": ["The slopes leave out spin–orbit coupling, which can change them.", "The remaining notes are on the crystal's structure and ground state.", "The magnetic orders were compared without spin–orbit coupling, which is strong on Ir, and can change which is lowest.", "r²SCAN can choose the wrong magnetic order, or give one to a crystal that really has none."], "caution": "Some of these results are doubtful; see the notes after them.", "structure": {"cell": {"a": 5.291, "c": 14.807}, "sites": [["Ca", "3a", 0, 0, 0], ["Ir", "3b", 0, 0, 0.5], ["F", "18f", -0.042, 0.3238, 0.9107]], "relaxed_in": "r²SCAN", "starting_structure": "a calculated one from the Open Quantum Materials Database"}, "values": {"gap_slope_with_pressure_meV_per_GPa": -4.4, "gap_slope_with_log_volume_eV": 0.05, "least_direct_gap_slope_with_log_volume_eV": 0.25, "log_moment_slope_with_log_volume": 0.01, "hydrostatic_bulk_modulus_GPa": 12.3}, "ground_state": {"method": "r²SCAN", "program": "The DFT code, and the DFT code for spin–orbit coupling, in r²SCAN's locally collinear form", "energy_above_hull_meV_per_atom": 0, "band_gap_eV": 0.47, "band_gap_with_spin_orbit_eV": 0.7, "magnetic_order": "ferromagnetic", "kind_of_order_is_decided_in_this_method": false}, "notes_on_the_results": {"notes": ["With 2% less and more volume (steps of 0.02 in ln V), and the shape and atoms relaxed, in the same magnetic order, the pressure changes by +0.27 and −0.22 GPa, which is a bulk modulus of 12.3 GPa. Each 1% of volume changes a by 0.56% and c by −0.12%.", "The r²SCAN gap changes by −1 meV when squeezed and by +1 meV when stretched, so dE/d ln V is 0.05 eV and dE/dP is −4.4 meV per GPa.", "The least direct gap changes by −7 meV when squeezed and by +3 meV when stretched, so its dE/d ln V is 0.25 eV and its dE/dP is −20.6 meV per GPa. The two sides differ, so that slope is rough.", "The integral of the spin density's size, which is 0.14 μB per atom, changes by −0.02% when squeezed and by +0.02% when stretched, so d ln m/d ln V is 0.01. The net moment doesn't change.", "A slope of under 1 eV in the volume is within the method's error, so even its sign is unsure.", "The remaining notes are on the crystal's structure and ground state.", "The magnetic order is undecided, since the lowest states are too close to rank with confidence.", "The gap depends on the order: in r²SCAN and on the same k-points, another state, with opposed spins and no net moment, has a gap that is 0.09 eV wider.", "Without a U, the gap in r²SCAN of a compound with moments on an open d shell can be several times too narrow.", "Spin–orbit coupling takes the ground state's largest spin moment from 0.53 to 0.09 μB.", "The two runs' gaps are 0.73 eV with the coupling and 0.49 eV without it, and the gap that is given adds that change to the ground state's own.", "With spin–orbit coupling, Ir's spin density can point many ways within each atom, and r²SCAN has no unique form for that. The run with it takes the locally collinear form, which follows the spin's direction at each point. The gap and Ir's spin can depend strongly on that choice, and on the code. The projected form, which is the DFT code's default and takes only the spin along one axis, tends to give narrower gaps, and the multicollinear form wider ones. None is known to be the most accurate."]}, "run_times": {"this_property": ["r²SCAN relaxation in a fixed cell, 5 runs (8 atoms, 7×7×7 k-mesh, spin-polarised): from 7 s (3 steps) to 33 s (4 steps) on 16 vCPUs, summing to 70 s.", "r²SCAN single point with band energies, 3 runs (8 atoms, 7×7×7 k-mesh, bands at 52 k-points, spin-polarised): 8 to 9 s each on 16 vCPUs (AMD EPYC), summing to 25 s.", "Together these used 25 vCPU-minutes."]}}